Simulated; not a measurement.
{"step": "a step that breaks Si214–N281 and forms C169–N281, which the search gave in place of C• + NH₃ → C–NH₂ + H", "site": "a dangling bond on C, backed by three C (a C on a Si site of the top layer)", "place": "0.9 Å into the 4H-SiC from interface 1, the Si face, (0001), of 4H-SiC under SiO₂", "stack": "SiO₂ on the polar faces of 4H-SiC (model 4)", "model": "The clean cell has 280 atoms and is 11.1 × 11.1 Å in the plane. It repeats 15 Å of 4H-SiC and 11 Å of amorphous SiO₂, with no vacuum. In the plane the 4H-SiC has r²SCAN's lattice constant (a = 3.078 Å). The film is one small, fully bonded network of about 2.3 g/cm³, which stands in for the glass. Interface 1 has 11 Si–O bonds to the film, with one C adatom on a hollow between three Si (the H3 site) and one C atom on a Si site of the top plane. Interface 2 has six C–Si and three C–O bonds to the film. The cell is one of 48 networks that were annealed by switching bonds under a model of springs, with eight H atoms on chosen sorts of site. The learned potential PET-MAD relaxed the lowest, and r²SCAN chose among eight for a low energy, a clean gap, a small field in the channel and a usual density. The cell was aged until 47 anneals and pushes with PET-MAD proposed nothing that r²SCAN put 0.01 eV lower. r²SCAN then relaxed its atoms and its period. A real interface has many local structures, and this is only one.", "method": "Plane-wave PAW DFT in our DFT code, with waves that fade out about a cutoff of 510 eV and end at 561, the one k-point (¼, ¼, ¼) and 0.01 eV of Gaussian smearing. A model of springs sketched routes for this step, with its possible partners and the sides from which they meet. PET-MAD and another learned potential followed those, and proposed 4 routes. The meta-GGA r²SCAN took a single point at each one's top, and relaxed the ends of each, with all atoms free in a fixed lattice. It ran a climbing-image nudged elastic band of five inner images on 1 of them. The screened hybrid HSE06 then relaxed that route's ends and band again. The values in the double range-separated hybrid HISS and the long-range corrected hybrid LC-ωPBE are single points on HSE06's structures. The values in r²SCAN+rVV10 and the GGA RPBE are single points on r²SCAN's structures. The periodic images of each stage's fitted dipole are removed by this study's own model of layered dielectrics. Every functional's start, top and end were solved with a search for lower electronic states. This is one step at one site of one model, and another mechanism can be lower. The energies have no vibrations, tunnelling or temperature.", "known_errors": "Against 10 measured activation energies of H₂'s reaction with dangling bonds and of the H's loss, with zero-point terms, HSE06 was 0.35 eV off on average (16% of their size). That missed our marks, but beat predicting no change between like cases. The others' mean misses were: HISS 0.36 eV (17%), r²SCAN 0.39 eV (18%). At the Si and Ge of a channel, its barriers counted from H₂ in the gas were on average 0.33 eV too low (21%), and its energies to free an H atom 0.48 eV too high (18%). Some of the measured barriers count from H₂ dissolved in the oxide, which could move that first error by 0.1 eV (6%) either way. Those are all in Si, SiGe, SiC or SiO₂, and no other material's, passivant's or step's energy was checked. In 162 cases drawn at random, a wider search from another seed found a top over 0.1 eV lower in r²SCAN for 11, by up to 1.05 eV (65% of its barrier). In 124 cases, VASP's r²SCAN barrier on the same structures differed by 0.01 eV on average (0.9%). A site alone was relaxed once from the clean stack's structure, with no search for lower forms. ", "notes": ["The path was begun for the named step, so a more direct one between these ends can be much lower.", "In HSE06 and r²SCAN the step between the relaxed ends differs from its name, as Si214–N281 also breaks and N281–H284 is bonded at both ends.", "In HSE06, HISS, r²SCAN, r²SCAN+rVV10 and RPBE the end has an electron in the stack's own bands, or on atoms further from the site. Its energy then may depend on this thin cell, so no barrier or reaction energy uses it.", "In LC-ωPBE the end has spin or a change of bonds elsewhere in the stack. Its energy then depends on this thin cell, so no barrier or reaction energy uses it."], "conventions": "The reaction energy is the end's less the start's. Each is this route's own local minimum, with the reactants or the products side by side, and their lowest form can lie well under it. Atoms keep their numbers in the clean stack, but for added ones and the site's own H, which follow those, and z runs across the layers. Each near atom is given in one periodic image, so a bond may cross the cell's edge. An IAO charge is an atom's charge in our DFT code's intrinsic atomic orbitals.", "bonds_in_HSE06": {"broken": ["Si214–N281"], "formed": ["C169–N281"]}, "barrier_eV": {"HSE06": 0.77, "HISS": 1.04, "LC-ωPBE": 1.19, "r²SCAN": 0.66, "r²SCAN+rVV10": 0.62, "RPBE": 0.41}, "eV over the neutral dangling bond alone and NH₃ in the gas": {"start": {"HSE06": 0.49, "HISS": 0.4, "LC-ωPBE": 0.41, "r²SCAN": 0.25, "r²SCAN+rVV10": -0.03, "RPBE": 1.14}, "top": {"HSE06": 1.25, "HISS": 1.44, "LC-ωPBE": 1.6, "r²SCAN": 0.91, "r²SCAN+rVV10": 0.58, "RPBE": 1.55}}, "agreement_of_the_functionals": {"spread_of_the_barrier": "0.78 eV, or 101% of HSE06's barrier"}, "paths": {"HSE06": {"distance_along_it_angstrom": [0.0, 0.93, 1.57, 2.45, 3.42, 4.43, 5.35], "uncorrected_energy_eV": [0.0, 0.1, 0.24, 0.31, 0.39, 0.78, -0.23], "lengths_angstrom": {"C169–N281": [3.54, 3.34, 3.16, 2.81, 2.5, 1.97, 1.52], "Si214–N281": [2.03, 2.22, 2.64, 3.0, 3.28, 3.49, 3.6]}}, "r²SCAN": {"distance_along_it_angstrom": [0.0, 0.8, 1.85, 2.64, 3.5, 4.32, 5.21], "uncorrected_energy_eV": [0.0, 0.08, 0.22, 0.25, 0.34, 0.66, -0.17], "lengths_angstrom": {"C169–N281": [3.55, 3.34, 3.0, 2.7, 2.44, 1.98, 1.54], "Si214–N281": [2.04, 2.21, 2.86, 3.1, 3.33, 3.49, 3.6]}}}, "rates": {"about": "Estimates as (kT/h) exp(−barrier/kT), with any zero-point term above, and with no entropy or tunnelling. They are for atoms that already lie as at that end, so the supply of a reactant isn't in them. A barrier under 0.15 eV has none, nor has a path with no top between its ends, or an end that is held or that lies over a dip. The isotope ratio is from the harmonic partition functions of the modes above. An error of 0.1 eV is a factor of 18 at 125 °C, and of 6 at 400 °C.", "forward at 125 °C": {"log10_per_second": {"HSE06": 3.2, "HISS": -0.2, "LC-ωPBE": -2.1, "r²SCAN": 4.6, "r²SCAN+rVV10": 5.1, "RPBE": 7.7}, "spread_in_decades": 9.8}, "forward at 400 °C": {"log10_per_second": {"HSE06": 7.4, "HISS": 5.4, "LC-ωPBE": 4.2, "r²SCAN": 8.2, "r²SCAN+rVV10": 8.5, "RPBE": 10.1}, "spread_in_decades": 5.9}}, "electrons_in_HSE06": {"gap of 4H-SiC, eV": 3.13, "start": {"iao_charges": {"N281": -0.73, "H282": 0.31, "H283": 0.32, "H284": 0.32, "C169": -0.01}, "hirshfeld_spins": {"C169": 0.55}, "localised orbitals over the valence edge of 4H-SiC": [{"eV": 1.04, "spin": "up", "filling": 1.0, "largest_shares": {"C169": 0.41, "C152": 0.07, "C153": 0.07, "C155": 0.06}}, {"eV": 3.39, "spin": "down", "filling": 0.0, "largest_shares": {"C169": 0.27}}]}, "top": {"iao_charges": {"N281": -0.64, "H282": 0.31, "H283": 0.32, "H284": 0.31, "C169": 0.1}, "hirshfeld_spins": {"C169": 0.19, "N281": 0.1, "Si138": 0.04, "Si140": 0.03}, "localised orbitals over the valence edge of 4H-SiC": [{"eV": 3.26, "spin": "up", "filling": 1.0, "largest_shares": {"C169": 0.18, "N281": 0.08, "Si138": 0.03, "Si140": 0.03}}]}, "end": {"iao_charges": {"N281": -0.42, "H282": 0.34, "H283": 0.34, "H284": 0.34, "C169": 0.18}, "hirshfeld_spins": {"Si171": 0.4, "C159": 0.09, "C181": 0.07}}}, "ends_in_HSE06": {"start": [{"atom": "N281", "bonds_angstrom": {"H282": 1.01, "H283": 1.013, "H284": 1.015, "Si214": 2.027}, "bond_angles_degrees": [106.6, 106.9, 109.4, 110.4, 110.7, 112.6]}, {"atom": "H282", "bonds_angstrom": {"N281": 1.01}}, {"atom": "H283", "bonds_angstrom": {"N281": 1.013}}, {"atom": "H284", "bonds_angstrom": {"N281": 1.015}}, {"atom": "C169", "bonds_angstrom": {"C153": 1.574, "C152": 1.583, "C155": 1.584}, "bond_angles_degrees": [117.3, 117.4, 117.9]}], "end": [{"atom": "N281", "bonds_angstrom": {"H283": 1.025, "H284": 1.025, "H282": 1.027, "C169": 1.521}, "bond_angles_degrees": [107.9, 108.1, 108.5, 110.5, 110.7, 111.1]}, {"atom": "H282", "bonds_angstrom": {"N281": 1.027}}, {"atom": "H283", "bonds_angstrom": {"N281": 1.025}}, {"atom": "H284", "bonds_angstrom": {"N281": 1.025}}, {"atom": "C169", "bonds_angstrom": {"N281": 1.521, "C152": 1.626, "C153": 1.633, "C155": 1.636}, "bond_angles_degrees": [104.6, 104.7, 105.6, 113.4, 113.4, 113.9]}]}, "near_atoms_in_HSE06_angstrom": {"start": {"H284": [-1.32, -1.08, 0.07], "N281": [-1.92, -1.32, 0.85], "H282": [-1.85, -0.57, 1.52], "H283": [-1.54, -2.18, 1.24], "O280": [1.05, -0.13, 1.65], "O233": [1.18, 1.88, -0.45], "C169": [-0.71, -0.46, -2.37], "O249": [-1.25, 1.17, 2.0], "O234": [2.43, -1.07, -0.31], "C155": [0.8, -0.03, -2.6], "Si190": [0.03, 0.47, 2.74], "O241": [-1.65, 2.4, -0.46], "Si173": [1.33, 1.74, -2.08], "C153": [-1.82, 0.61, -2.66], "O246": [0.18, -3.43, -0.36], "C152": [-1.09, -1.98, -2.61], "Si170": [-1.54, 2.42, -2.1], "O229": [-0.72, -0.68, 3.56], "O225": [-3.6, -0.01, -0.42], "Si177": [0.13, -3.35, -2.01], "O264": [-3.17, -2.82, -0.58], "Si167": [-3.62, 0.24, -2.04], "Si214": [-3.84, -1.52, 0.24], "O271": [-4.2, -1.64, 1.81], "Si140": [0.99, 0.03, -4.54], "O252": [-0.56, -3.23, 3.47], "Si194": [-1.29, -2.01, 4.23], "Si138": [-1.96, 0.76, -4.58], "Si137": [-1.12, -2.16, -4.56], "C124": [-0.69, -0.46, -5.21]}, "top, those over 0.1 Å from the start": {"H284": [0.0, 0.0, 0.0], "N281": [-0.76, -0.57, -0.35], "H282": [-1.64, -0.2, -0.03], "H283": [-0.65, -1.53, -0.04], "O280": [1.14, -0.08, 1.71], "O264": [-3.02, -2.58, -0.47], "Si214": [-4.07, -1.52, 0.19], "O271": [-3.95, -1.58, 1.77]}, "end, those over 0.1 Å from the start": {"H284": [-0.07, 0.23, -0.31], "N281": [-0.71, -0.47, -0.69], "H282": [-1.65, -0.27, -0.33], "H283": [-0.43, -1.39, -0.33], "C169": [-0.71, -0.47, -2.21], "O249": [-1.27, 1.1, 1.92], "O264": [-2.97, -2.55, -0.45], "Si214": [-4.04, -1.5, 0.19], "O271": [-3.94, -1.56, 1.78]}}, "run_times": ["r²SCAN relaxation in our DFT code (280 atoms): 35 s on 16 vCPUs (AMD EPYC).", "r²SCAN single point with a search for lower states in our DFT code, 2 runs (279 to 280 atoms): 120 to 129 s each on 16 vCPUs (AMD EPYC).", "sketches of the reaction's routes from a model of springs: 5 s on 2 vCPUs (Intel Xeon).", "searches for saddles and their ends with a learned potential, and not DFT (283 atoms): 104 s on one shared H100.", "r²SCAN single point in our DFT code, 4 runs (283 atoms): 68 to 531 s each on 16 vCPUs (AMD EPYC, Intel Xeon).", "r²SCAN relaxation of a reaction's end in our DFT code, 2 runs (279 to 283 atoms): 166 to 313 s each on 16 vCPUs (AMD EPYC 9755, Intel Xeon).", "r²SCAN relaxation of a reaction's end in our DFT code, 7 runs (283 atoms): 12 to 31 s each on one H100.", "search of the reaction's routes with the learned potential PET-MAD (283 atoms): 1,086 s on 16 vCPUs (Intel Xeon).", "r²SCAN elastic band in our DFT code (283 atoms): 108 s on one H100.", "r²SCAN single point with a search for lower states in our DFT code, 3 runs (283 atoms): 18 to 20 s each on one H100.", "HSE06 relaxation in our DFT code (280 atoms): 266 s on 16 vCPUs (AMD EPYC).", "HSE06 single point with a search for lower states in our DFT code, 2 runs (279 to 280 atoms): 27 to 32 s each on one H200.", "HSE06 relaxation of a reaction's end in our DFT code, 2 runs (283 atoms): 21 to 27 s each on one H100.", "HSE06 elastic band in our DFT code (283 atoms): 349 s on one H100.", "HSE06 single point with a search for lower states in our DFT code, 3 runs (283 atoms): 33 to 47 s each on one H100.", "HSE06 relaxation of a reaction's end in our DFT code (279 atoms): 21 s on one H200.", "HISS single point with a search for lower states in our DFT code, 3 runs (283 atoms): 46 to 91 s each on one H100.", "HISS single point with a search for lower states in our DFT code, 2 runs (279 to 280 atoms): 42 to 51 s each on one H200.", "RPBE single point with a search for lower states in our DFT code, 3 runs (283 atoms): 11 to 22 s each on one H100.", "RPBE single point with a search for lower states in our DFT code, 2 runs (279 to 280 atoms): 58 to 87 s each on 16 vCPUs (AMD EPYC).", "r²SCAN+rVV10 single point with a search for lower states in our DFT code, 3 runs (283 atoms): 13 to 17 s each on one H100.", "r²SCAN+rVV10 single point with a search for lower states in our DFT code, 2 runs (279 to 280 atoms): 80 to 221 s each on 16 vCPUs (AMD EPYC, Intel Xeon).", "LC-ωPBE single point with a search for lower states in our DFT code, 3 runs (283 atoms): 69 to 99 s each on one H100.", "LC-ωPBE single point with a search for lower states in our DFT code, 2 runs (279 to 280 atoms): 65 to 71 s each on one H200."]}